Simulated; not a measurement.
{"formula": "Cs2AgPdCl5", "space_group": "P4/mmm", "property": "electric field gradients and quadrupole couplings", "method": {"name": "r²SCAN+rVV10", "program": "dft", "known_error": "In our tests on 74 crystals, 83 quadrupole couplings of various elements lay typically 10% from the measured ones, and within 25% four times in five, though small ones can be far off."}, "notes": ["The gradients are for atoms at rest. Vzz is the tensor's principal value of largest size. A coupling is the size of eQVzz/h, for the isotope's tabulated quadrupole moment Q (Stone, IAEA, INDC(NDS)-0833, 2021). A site's number counts its element's sites in the structure's order.", "The remaining notes are on the crystal's structure and ground state.", "r²SCAN+rVV10 puts Cu's and Ag's filled d levels too high, so such a compound's gap is typically 1 to 2 eV too narrow, and can close."], "values": {"sites": {"Cs": {"Vzz_1e21_V_per_m2": 4.22, "asymmetry": 0.24, "isotope": "133Cs", "quadrupole_coupling_size_MHz": 0.35, "highest_NQR_line_MHz": 0.074}, "Ag": {"Vzz_1e21_V_per_m2": -9.52, "asymmetry": 0.0}, "Pd": {"Vzz_1e21_V_per_m2": null}, "Cl1": {"Vzz_1e21_V_per_m2": 14.9, "asymmetry": 0.0, "Vzz_axis": "along c (towards a neighbouring Ag)", "isotope": "35Cl", "quadrupole_coupling_size_MHz": 29.4, "highest_NQR_line_MHz": 14.7}, "Cl2": {"Vzz_1e21_V_per_m2": 19.5, "asymmetry": 0.14, "Vzz_axis": "at right angles to c (towards a neighbouring Pd)", "isotope": "35Cl", "quadrupole_coupling_size_MHz": 38.4, "highest_NQR_line_MHz": 19.3}}}, "structure": {"cell": {"a": 7.259, "c": 4.954}, "sites": [["Cs", "2e", 0, 0.5, 0.5], ["Ag", "1a", 0, 0, 0], ["Pd", "1c", 0.5, 0.5, 0], ["Cl", "1b", 0, 0, 0.5], ["Cl", "4j", 0.2736, 0.2736, 0]], "relaxed_in": "r²SCAN+rVV10", "starting_structure": "a calculated one from the Open Quantum Materials Database"}, "ground_state": {"method": "r²SCAN+rVV10", "program": "dft", "energy_above_hull_meV_per_atom": 0, "magnetic_order": "none"}, "notes_on_the_results": {"notes": ["In 10²¹ V/m², Vzz comes out as −16.7 (asymmetry 0.00) at Pd. That isn't given as a value, since it's what is left of large parts that cancel, on which our codes have disagreed.", "By Löwdin's projections, Cl1's p orbital along the axis of Vzz holds 1.73 electrons, and the two across it 1.89 each on average; Cl2's p orbital along the axis of Vzz holds 1.63 electrons, and the two across it 1.89 each on average. These counts move charge from anions to cations, so they compare only between sites with like neighbours, and to about 0.03 electron. In our tests such counts followed large changes of a gradient, but not always those of about 10%."]}, "run_times": {"this_property": ["r²SCAN+rVV10 single point with electric field gradients (9 atoms, 144 k-points): 30 s on 4 vCPUs (Intel Xeon).", "r²SCAN+rVV10 single point (9 atoms, 144 k-points): 45 s on 4 vCPUs (Intel Xeon).", "Together these used 5.0 vCPU-minutes."]}}